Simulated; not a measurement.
{"formula": "Rb2LiGdBr6", "space_group": "Fm-3m", "property": "band gap", "method": {"name": "HSE06, without phonons or spin–orbit coupling", "program": "dft", "known_error": "In our tests on ten ionic halides to which it gave 4 to 6 eV, HSE06 was 1.1 to 2.6 eV narrower than the measured band gap."}, "notes": ["HSE06 with spin–orbit coupling isn't set up here for magnets.", "The remaining notes are on the crystal's structure and ground state.", "r²SCAN+rVV10 can choose the wrong magnetic order, or give one to a crystal that really has none."], "caution": "The crystal's structure or ground state is in some doubt; see the notes after the results.", "values": {"band_gap_eV": 5.09, "gap_type": "direct", "valence_top_at": "Γ", "conduction_bottom_at": "Γ", "least_direct_gap_eV": 5.09, "band_gap_with_spin_orbit_eV": null}, "structure": {"cell": {"a": 10.906}, "sites": [["Rb", "8c", 0.25, 0.25, 0.25], ["Li", "4a", 0, 0, 0], ["Gd", "4b", 0.5, 0.5, 0.5], ["Br", "24e", 0.2446, 0, 0]], "relaxed_in": "r²SCAN+rVV10", "starting_structure": "a calculated one from the Open Quantum Materials Database"}, "ground_state": {"method": "r²SCAN+rVV10", "program": "dft", "energy_above_hull_meV_per_atom": 24, "band_gap_eV": 3.46, "magnetic_order": "ferromagnetic", "kind_of_order_is_decided_in_this_method": false}, "notes_on_the_results": {"notes": ["Both edges belong to the majority spin.", "The remaining notes are on the crystal's structure and ground state.", "The magnetic order is undecided, since the lowest states are too close to rank with confidence. The spins lie 7.7 Å or more apart and hardly couple, so they would be paramagnetic at all but the lowest temperatures."]}, "run_times": {"this_property": ["HSE06 single point with band energies (10 atoms, 16 k-points, bands at 2 k-points, spin-polarised): 10 s on 16 vCPUs (AMD EPYC)."]}}